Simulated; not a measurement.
{"formula": "Ag2SnTe3", "space_group": "Fdd2", "property": "electric field gradients and quadrupole couplings", "method": {"name": "r²SCAN+rVV10", "program": "dft", "known_error": "These runs use's own PAW data, which differ from the ground state's."}, "notes": ["The gradients are for atoms at rest. Vzz is the tensor's principal value of largest size. A site's number counts its element's sites in the structure's order.", "Spin–orbit coupling is left out, which can move the gradients at and beside Sn and Te. In our tests it moved some heavy elements' by next to nothing, and Bi's in Bi₂Se₃ by over half.", "The remaining notes are on the crystal's structure and ground state.", "r²SCAN+rVV10 puts Cu's and Ag's filled d levels too high, so such a compound's gap is typically 0.6 to 1.1 eV too narrow, and can close."], "caution": "Some of these results are doubtful; see the notes after them.", "values": {"sites": {"Ag1": {"Vzz_1e21_V_per_m2": 4.26, "asymmetry": 0.88, "Vzz_axis": "at 85° to its shortest bond (to Te)"}, "Ag2": {"Vzz_1e21_V_per_m2": 1.98, "asymmetry": 0.64, "Vzz_axis": "along a"}, "Ag3": {"Vzz_1e21_V_per_m2": 6.49, "asymmetry": 0.41, "Vzz_axis": "at 71° to its shortest bond (to Te)"}, "Sn": {"Vzz_1e21_V_per_m2": -10.2, "asymmetry": 0.69}, "Te1": {"Vzz_1e21_V_per_m2": -40.7, "asymmetry": 0.47}, "Te2": {"Vzz_1e21_V_per_m2": 49.0, "asymmetry": 0.07}, "Te3": {"Vzz_1e21_V_per_m2": 48.5, "asymmetry": 0.11}}}, "structure": {"cell": {"a": 9.09, "b": 27.356, "c": 12.682}, "sites": [["Ag", "8a", 0, 0, 0], ["Ag", "8a", 0, 0, 0.4868], ["Ag", "16b", 0.0185, 0.1726, 0.4916], ["Sn", "16b", 0.0143, 0.3342, 0.4931], ["Te", "16b", 0.003, 0.0812, 0.8624], ["Te", "16b", -0.0007, 0.4137, 0.8784], ["Te", "16b", 0.0053, 0.2467, 0.8659]], "relaxed_in": "r²SCAN+rVV10", "starting_structure": "a calculated one from the Alexandria database"}, "ground_state": {"method": "r²SCAN+rVV10", "program": "dft", "energy_above_hull_meV_per_atom": 40, "magnetic_order": "none"}, "notes_on_the_results": {"notes": ["By Löwdin's projections in the DFT code, Ag1's d orbitals hold 9.89 electrons, and dxy + dx²−y² − (dxz + dyz)/2 − dz² is 0.00, with z along the axis of Vzz; Ag2's d orbitals hold 9.88 electrons, and dxy + dx²−y² − (dxz + dyz)/2 − dz² is 0.00, with z along the axis of Vzz; Ag3's d orbitals hold 9.89 electrons, and dxy + dx²−y² − (dxz + dyz)/2 − dz² is 0.00, with z along the axis of Vzz. These counts move charge from anions to cations, so they compare only between sites with like neighbours, and to about 0.03 electron. A positive imbalance makes Vzz more positive, but uneven p orbitals, which aren't counted, often outweigh it.", "At Sn, Te1, Te2 and Te3, a coarser mesh of k-points may change the gradient by up to a quarter, or by 0.04 × 10²¹ V/m² where it is small.", "Where the asymmetry is near 1, Vzz's sign and axis say little."]}, "run_times": {"this_property": ["r²SCAN+rVV10 single point with electric field gradients (24 atoms, 256 k-points): 56 s on 16 vCPUs (Intel Xeon).", "r²SCAN+rVV10 single point with electric field gradients on a coarser k-mesh as a check (24 atoms, 135 k-points): 7.1 min on 4 vCPUs (Intel Xeon).", "r²SCAN+rVV10 single point (24 atoms, 48 k-points): 52 s on 16 vCPUs (AMD EPYC).", "Together these used 57 vCPU-minutes."]}}